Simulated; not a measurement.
{"material": "amorphous Ge₁₅In₁₅Te₇₀", "nominal_atomic_percent": {"Ge": 15.0, "In": 15.0, "Te": 70.0}, "how_its_cells_were_made": "A learned potential (a NEP) cooled 6 melts of about 100 atoms (starting temperature 1200 K) at 0.7 K/ps, under 0.3 GPa, and another, PET-MAD, annealed them. VASP, in r²SCAN+rVV10 without spin, then relaxed each glass's atoms and volume at 0 K. The melts were cooled under a load, which was chosen to bring six trial glasses near their measured densities. So fast a quench leaves more disorder than a real glass has, and the composition may really crystallise or unmix.", "cell": "Number 3 of 6. One cell's values scatter about the glass's.", "atoms_in_the_cell": {"Ge": 15, "In": 14, "Te": 68}, "structure": {"method": "A learned potential's quench, last relaxed in r²SCAN+rVV10 by our DFT code.", "cubic_cell_side_angstrom": 14.885, "positions_angstrom": {"Ge": [[4.04, 0.3, 14.08], [1.89, 12.27, 11.05], [5.25, 13.19, 11.28], [13.02, 2.33, 6.23], [6.51, 12.39, 14.78], [12.38, 11.58, 3.53], [4.02, 3.8, 9.77], [0.65, 13.58, 0.87], [12.92, 8.41, 11.53], [7.73, 7.74, 2.32], [13.41, 1.15, 2.44], [0.84, 10.17, 3.08], [11.82, 14.05, 7.57], [10.41, 12.07, 7.4], [11.7, 3.7, 0.34]], "In": [[14.52, 10.79, 7.05], [7.11, 6.19, 10.16], [1.6, 2.75, 1.0], [12.45, 6.01, 7.76], [3.84, 7.28, 2.07], [8.85, 7.25, 6.32], [6.65, 11.29, 3.54], [6.89, 8.86, 13.58], [8.49, 0.75, 6.91], [1.46, 4.77, 7.0], [5.73, 4.39, 5.18], [10.18, 9.49, 14.66], [3.41, 13.77, 7.73], [11.53, 4.5, 3.79]], "Te": [[6.76, 1.01, 9.14], [7.34, 5.21, 7.48], [4.37, 13.77, 1.37], [13.79, 5.42, 12.36], [6.37, 0.76, 2.37], [0.1, 8.37, 8.48], [14.72, 2.55, 8.41], [4.0, 11.3, 12.51], [6.61, 14.73, 12.96], [12.31, 6.08, 1.16], [10.4, 0.62, 13.3], [1.75, 11.2, 0.83], [8.75, 6.99, 14.65], [2.86, 7.89, 14.37], [9.85, 10.59, 2.38], [4.51, 5.7, 13.18], [5.22, 7.9, 11.46], [1.55, 5.28, 2.35], [4.87, 9.51, 7.12], [8.51, 11.11, 13.03], [11.68, 10.22, 6.09], [6.61, 12.7, 9.04], [1.24, 6.1, 10.96], [1.82, 3.26, 11.09], [10.22, 3.35, 13.03], [0.24, 6.71, 0.25], [6.72, 9.83, 9.12], [4.79, 14.53, 5.43], [14.49, 6.67, 5.96], [6.81, 8.81, 5.11], [0.91, 0.15, 6.81], [7.6, 2.01, 0.19], [4.1, 12.02, 4.48], [4.15, 2.83, 14.83], [3.48, 6.07, 8.59], [12.93, 13.34, 1.08], [10.9, 3.87, 6.57], [10.51, 0.9, 8.93], [1.41, 14.69, 13.49], [12.88, 9.42, 14.05], [5.68, 9.69, 1.2], [2.7, 8.74, 4.22], [14.19, 13.38, 8.55], [12.07, 0.1, 5.17], [13.37, 9.09, 3.02], [13.87, 2.25, 14.79], [10.62, 8.12, 8.42], [3.3, 14.73, 10.4], [12.75, 12.34, 12.98], [6.04, 5.53, 2.5], [7.83, 2.47, 4.78], [1.27, 0.46, 2.76], [10.43, 2.43, 2.23], [9.81, 11.68, 9.91], [9.72, 6.93, 10.86], [2.57, 11.23, 8.48], [0.61, 9.22, 11.28], [12.64, 4.27, 9.97], [3.0, 3.65, 4.9], [12.68, 0.1, 11.77], [14.2, 3.44, 4.17], [12.48, 11.06, 10.35], [0.42, 12.19, 4.69], [10.13, 6.95, 3.84], [6.09, 3.81, 11.43], [8.3, 13.13, 2.03], [4.69, 2.25, 7.77], [8.49, 12.96, 5.91]]}}, "density": {"method": "The volume that VASP's r²SCAN+rVV10 gave after the learned potential's quench.", "known_error": "It was about 4% under the measured density in 32 chalcogenide glasses and films.", "g_per_cm3": 5.73}, "thermal_conductivity": {"method": "Calculated by the harmonic theory of Allen and Feldman, in r²SCAN+rVV10 without spin, by our plane-wave PAW DFT code. That relaxed the cell's atoms again at its volume, to 0.003 eV/Å, and found its force constants by perturbation theory, at 300 eV and Γ. They were interpolated to 4×4×4 wavevectors, with the long-ranged forces of the Born charges. A mode's diffusivity sums its couplings to the others by the heat flux, and we gave that sum's delta function a Gaussian's standard deviation of 0.29 meV, which is four spacings of the lower half of the modes. The modes have Bose–Einstein statistics, and the structure is frozen at every temperature. Anharmonicity, the long free paths of sound waves, any electrons' heat and a film's interfaces are left out.", "known_error": "It usually reads low, and it failed its check on changes. For about 35 chalcogenide glasses and films at room temperature, it gave a median of about 0.75 of the measured value, and 0.6 to 1.15 for eight in ten. Most bulk selenides read about 0.7, as did Ge₂Sb₂Te₅, the best-measured film, while one laboratory's films and two Te-rich glasses mostly read high. It followed the changes among bulk Ge–Ga–Se glasses, but among like tellurides it did worse than assuming none. Other temperatures are unchecked, and many such glasses soften or crystallise below 600 K.", "cautions": ["Some of these results are doubtful; see the notes after them."], "at_300_k_w_per_m_k": 0.156, "along_x_y_and_z_at_300_k_w_per_m_k": [0.158, 0.156, 0.155], "by_temperature_w_per_m_k": {"100 K": 0.146, "150 K": 0.152, "200 K": 0.154, "250 K": 0.155, "300 K": 0.156, "400 K": 0.157, "500 K": 0.157, "600 K": 0.157}, "notes_on_the_results": {"cautions": ["In this cell, some interpolated modes away from Γ are imaginary, and are left out.", "In this cell, halving or doubling the Gaussian changes the value at 100 K by 10%."]}}, "dielectric_response": {"method": "Perturbation theory in r²SCAN+rVV10 by our DFT code, on one shifted k-point, with the ions' part from the harmonic modes at Γ. One soft mode can dominate that part in a cell.", "known_error": "These weren't checked against measurements, and defect levels in a quenched cell's gap can inflate them. In 99 chalcogenide cells the electronic constant was a median 6% above that of a method in VASP, and the static one 9%. In this cell, the program warned that the k-points may be too few for this response.", "electronic_dielectric_constant": 19.3, "static_dielectric_constant": 45.9, "mean_born_charges_e": {"Ge": 2.36, "In": 3.12, "Te": -1.16}}, "run_times": ["r²SCAN+rVV10 relaxation, perturbation theory with a field and Allen–Feldman sums in our DFT code (97 atoms): 1,180 s on 16 vCPUs (AMD EPYC)."]}